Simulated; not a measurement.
{"formula": "Hg(PF6)Br", "space_group": "P1", "property": "effective masses", "method": {"name": "r²SCAN+rVV10 without spin–orbit coupling or phonons, as the bare bands' conductivity masses, averaged over each edge's carriers at 300 K", "program": "The DFT code and BoltzTraP2 26.3.1", "known_error": "We have no test on bands as narrow as its holes', whose masses depend strongly on the functional, and whose real carriers often hop as small polarons, while in our tests the electrons' masses of 12 semiconductors were 8% off HSE06's."}, "notes": ["A carrier's mass is the harmonic mean over directions.", "The distance to the next band is the least at one k-point, among the states within 0.1 eV of the edge.", "Spin–orbit coupling on its heavy atoms can change the masses markedly.", "Values are capped at 50 mₑ. A heavier mass is only rough, and the interpolation's noise can make it far too light.", "Coordinates of k are in the reciprocal axes of the conventional cell.", "The remaining notes are on the crystal's structure and ground state.", "The gap of a halide in r²SCAN+rVV10 is typically 25 to 35% too narrow, by our tests."], "caution": "The crystal's structure or ground state is in some doubt; see the notes after the results.", "structure": {"cell": {"a": 4.604, "b": 5.21, "c": 5.836, "alpha": 93.14, "beta": 89.82, "gamma": 99.32}, "sites": [["Hg", "1a", 0, 0, 0], ["P", "1a", 0.9929, 0.4384, 0.6171], ["Br", "1a", 0.4855, 0.9139, 0.1646], ["F", "1a", 0.1324, 0.3696, 0.374], ["F", "1a", 0.1854, 0.7267, 0.631], ["F", "1a", 0.2594, 0.3297, 0.7489], ["F", "1a", 0.7307, 0.541, 0.4962], ["F", "1a", 0.8056, 0.1446, 0.6205], ["F", "1a", 0.8579, 0.4998, 0.872]], "relaxed_in": "r²SCAN+rVV10", "starting_structure": "a calculated one from the Alexandria database"}, "values": {"electron_mass_mₑ": 0.47, "electron_masses_by_direction_mₑ": {"along a": 0.2, "at 7° from c": 1.2, "at 7° from the normal to the ac plane": 1.5}, "electron_density_of_states_mass_mₑ": 0.69, "effective_density_of_conduction_states_at_300_K_per_cm3": 1.4e+19, "conduction_bottom_at": "Γ", "distance_to_the_next_conduction_band_eV": "over 5", "hole_mass_mₑ": 6.4, "hole_masses_by_direction_mₑ": {"at 2° from a": 2.5, "at 2° from the normal to the ac plane": 19, "at 2° from c": "over 50"}, "hole_density_of_states_mass_mₑ": 11, "effective_density_of_valence_states_at_300_K_per_cm3": 9.2e+20, "valence_top_at": "zone-boundary point k = (0.5, 0, 0)", "distance_to_the_next_valence_band_eV": 0.45}, "ground_state": {"method": "r²SCAN+rVV10", "program": "dft", "energy_above_hull_meV_per_atom": 0, "magnetic_order": "none"}, "notes_on_the_results": {"notes": ["Electrons, whose edge lies at Γ: 0.20 mₑ along a, 1.23 at 7° from c and 1.52 at 7° from the normal to the ac plane, with a harmonic mean of 0.47. Their density-of-states mass, with all bands and valleys, is 0.69 mₑ. At the edge's own wavevector, the next band lies 5.45 eV higher. Among the states within 0.1 eV of the edge, that vertical distance falls to about 5.32 eV.", "Holes, whose edge lies at the zone-boundary point k = (0.5, 0, 0): 2.45 mₑ at 2° from a, 18.6 at 2° from the normal to the ac plane and 220 at 2° from c, with a harmonic mean of 6.42. Their density-of-states mass, with all bands and valleys, is 11.0 mₑ. At the edge's own wavevector, the next band lies 0.71 eV lower. Among the states within 0.1 eV of the edge, that vertical distance falls to about 0.45 eV.", "The remaining notes are on the crystal's structure and ground state.", "The crystal's strongest bonds, judged by their lengths, formed layers before its relaxation, and now form a three-dimensional network."]}, "run_times": {"this_property": ["r²SCAN+rVV10 single point with band energies, 5 runs (9 atoms, 72 k-points): from 7 s (bands at 304 k-points) to 14 s (bands at 320 k-points) on 16 vCPUs, summing to 51 s.", "BoltzTraP2, band interpolation and Boltzmann transport (9 atoms, 3 bands, 733 irreducible k-points): 19 s on 4 vCPUs (AMD EPYC).", "Together these used 15 vCPU-minutes."]}}